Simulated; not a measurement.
{"formula": "Cu2CdSn3S8", "space_group": "R-3m", "property": "relaxed structure and formation energy", "method": {"name": "r²SCAN", "program": "dft", "known_error": "On compounds other than oxides and halides in our tests, it missed measured formation enthalpies by 0.06 eV per atom and volumes by 1.6% on average. Its competing phases and elements may have used any of our builds. Put on one zero, their energies agreed within 0.13 meV per atom in nine of ten, but about one magnetic run in fifty ended in another state."}, "notes": ["A learned potential took the relaxation's first steps, and DFT finished it. No distortion of lower symmetry was looked for, except any that an order of spins or orbitals brings, so the crystal may be unstable against one.", "The values with spin–orbit coupling rest on a further run, with no atom moved. All the others leave it out.", "The hull is built from a list of measured and predicted phases of these elements, in the same method. Most of those were relaxed by a learned potential and then loosely by DFT, which in a few left the potential's cell as it was.", "In our tests the cohesive energies of 22 transition metals missed by 0.4 eV per atom on average, and a compound carries its elements' errors in proportion.", "A label such as S1 counts that element's sites, in the structure's order.", "The formation energy is relative to fcc Cu, hcp Cd, grey Sn and orthorhombic S₈.", "Our list of phases has no other structure of this formula, so none was compared.", "The relaxed crystal is itself among the listed phases, one from the Materials Project.", "r²SCAN puts Cu's and Ag's filled d levels too high, so such a compound's gap is typically 0.6 to 1.1 eV too narrow, and can close."], "structure": {"cell": {"a": 7.419, "c": 19.313}, "sites": [["Cu", "6c", 0, 0, 0.422], ["Cd", "3a", 0, 0, 0], ["Sn", "9d", 0.5, 0, 0.5], ["S", "6c", 0, 0, 0.2425], ["S", "18h", 0.1611, 0.8389, 0.0898]], "relaxed_in": "r²SCAN", "before_relaxation": {"source": "a calculated one from the Alexandria database", "space_group": "R-3m", "cell": {"a": 7.475, "c": 19.709}, "sites": [["Cu", "6c", 0, 0, 0.4235], ["Cd", "3a", 0, 0, 0], ["Sn", "9d", 0.5, 0, 0.5], ["S", "6c", 0, 0, 0.2414], ["S", "18h", 0.161, 0.839, 0.0902]]}}, "values": {"formation_energy_eV_per_atom": -0.522, "energy_above_hull_meV_per_atom": 0, "cohesive_energy_eV_per_atom": 3.54, "band_gap_eV": 0.86, "gap_is_direct": false, "least_direct_gap_eV": 1.0, "density_g_per_cm3": 4.61, "volume_Å3_per_atom": 21.92, "magnetic_order": "none", "formation_energy_with_spin_orbit_eV_per_atom": -0.517, "band_gap_with_spin_orbit_eV": 0.86, "least_direct_gap_with_spin_orbit_eV": 0.98, "dimensions_of_bonding": 3, "is_polar": false, "nearest_neighbours_Å": {"Cu–S": 2.21, "Sn–S": 2.58, "Cd–S": 2.7}, "neighbours": {"Cu": "3 S at 2.21 Å [CuS₃ trigonal plane]", "Cd": "6 S at 2.70 Å [CdS₆ octahedron, angles 83 to 97°]", "Sn": "6 S (4 at 2.58 and 2 at 2.59 Å) [SnS₆ octahedron]", "S1": "3 Sn at 2.59 Å", "S2": "1 Cu at 2.21 Å, 2 Sn at 2.58 Å and 1 Cd at 2.70 Å"}, "shortest_distances_of_other_pairs_Å": {"Cu–Cu": 3.01, "Sn–Sn": 3.71, "Cd–Sn": 3.87}, "lowest_mixture_of_other_formulas": [{"formula": "Cu3SnS4", "space_group": "I-42m", "share_of_atoms": 0.381, "formation_energy_eV_per_atom": -0.435, "structure_is_from": "Alexandria"}, {"formula": "SnS2", "space_group": "P-3m1", "share_of_atoms": 0.357, "formation_energy_eV_per_atom": -0.492, "structure_is_from": "the Materials Project"}, {"formula": "CdS", "space_group": "P6_3mc", "share_of_atoms": 0.143, "formation_energy_eV_per_atom": -0.81, "structure_is_from": "the Materials Project"}, {"formula": "Sn2S3", "space_group": "Pnma", "share_of_atoms": 0.119, "formation_energy_eV_per_atom": -0.491, "structure_is_from": "the Materials Project"}], "energy_above_that_mixture_meV_per_atom": -6}, "notes_on_the_results": {"notes": ["Through its 3 S, Cu shares corners with 3 Cd and 6 Sn. Through its 6 S, Cd shares edges with 6 Sn, and corners with 6 Cu. Through its 6 S, Sn shares edges with 2 Cd and 4 Sn, and corners with 4 Cu.", "No moments survive from a start with parallel spins.", "The band gap is indirect, from a point near k = (0.33, 0, 0.83) to Γ. The least direct gap lies at Γ. Here k is in the reciprocal axes of the conventional cell."]}, "run_times": {"relaxation_and_ground_state": ["The learned potential PET-MAD, first guess at the structure, which DFT may not use (14 atoms): 8 s on 4 vCPUs (AMD EPYC).", "r²SCAN single point, 4 runs (14 atoms): from 10 s (3×3×3 k-mesh, spin-polarised) to 16 s (5×5×5 k-mesh) on 4 vCPUs (Intel Xeon), summing to 50 s.", "r²SCAN relaxation (14 atoms, 4×4×4 k-mesh, 5 steps): 17 s on 4 vCPUs (Intel Xeon).", "r²SCAN single point with band energies (14 atoms, 108 k-points, bands at 61 k-points): 10 s on 16 vCPUs (Intel Xeon).", "r²SCAN single point with band energies (14 atoms, 108 k-points, bands at 15 k-points): 18 s on 4 vCPUs (Intel Xeon).", "r²SCAN+SOC single point with band energies (14 atoms, 50 k-points, bands at 10 k-points): 7 s on 16 vCPUs (AMD EPYC).", "Together these used 11 vCPU-minutes."]}}